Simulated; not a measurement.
{"formula": "CsSn", "space_group": "I4_1/acd", "property": "effective masses", "method": {"name": "r²SCAN without spin–orbit coupling or phonons, as the bare bands' conductivity masses, averaged over each edge's carriers at 300 K", "program": "The DFT code and BoltzTraP2 26.3.1", "known_error": "In our tests against HSE06 with spin–orbit coupling, r²SCAN's mean masses were 8% off for the electrons of 12 semiconductors and 13% off for the holes of nine, which were mostly too light."}, "notes": ["A carrier's mass is the harmonic mean over directions.", "The distance to the next band is the least at one k-point, among the states within 0.1 eV of the edge.", "A density-of-states mass gives the effective density of states at 300 K, and can lie under the conductivity mass where a band isn't parabolic."], "values": {"electron_mass_mₑ": 0.41, "electron_masses_by_direction_mₑ": {"in the ab plane": 0.43, "along c": 0.38}, "electron_density_of_states_mass_mₑ": 0.43, "effective_density_of_conduction_states_at_300_K_per_cm3": 7e+18, "conduction_bottom_at": "Γ", "distance_to_the_next_conduction_band_eV": 0.0, "hole_mass_mₑ": 1.0, "hole_masses_by_direction_mₑ": {"in the ab plane": 1.2, "along c": 0.84}, "hole_density_of_states_mass_mₑ": 0.9, "effective_density_of_valence_states_at_300_K_per_cm3": 2.1e+19, "valence_top_at": "Γ", "distance_to_the_next_valence_band_eV": 0.13}, "structure": {"origin_choice": 2, "cell": {"a": 12.257, "c": 20.059}, "sites": [["Cs", "16e", 0.1425, 0, 0.25], ["Cs", "16f", 0.1197, 0.3697, 0.125], ["Sn", "32g", 0.0623, 0.1466, 0.427]], "relaxed_in": "r²SCAN", "starting_structure": "a measured one from the Crystallography Open Database"}, "ground_state": {"method": "r²SCAN", "program": "dft", "energy_above_hull_meV_per_atom": 0, "magnetic_order": "none"}, "notes_on_the_results": {"notes": ["The remaining notes are on the crystal's structure and ground state.", "At its size, the gap in r²SCAN is typically 20 to 40% too narrow, by our tests, and can be under half the real one."]}, "run_times": {"this_property": ["r²SCAN single point with band energies, 6 runs (32 atoms, 16 k-points): from 16 s (bands at 8 k-points) to 4.2 min (bands at 320 k-points) on 16 vCPUs (Intel Xeon), summing to 14 min.", "BoltzTraP2, band interpolation and Boltzmann transport (32 atoms, 12 bands, 178 irreducible k-points): 4 s on 4 vCPUs (AMD EPYC).", "Together these used 3.7 vCPU-hours."]}}